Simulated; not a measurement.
{"reaction": "MoCl → Mo + Cl", "what": "Loss of Cl from molybdenum monochloride as a radical, in the gas", "about": "Each species is calculated as one uncharged molecule in vacuum, in its lowest form found, whatever its form in a real solid, liquid or vapour. Molecules are chosen to fill series, and some have never been made.", "series": ["Loss of Cl from MCl as a radical, in the gas", "Loss of X from MoX as a radical, in the gas", "Loss of Cl from MoClₙ as a radical, in the gas"], "method": {"program": "The DFT code, in Gaussian basis sets, with all electrons and scalar relativity (X2C).", "structures": "Shapes, conformers and spins were searched with the learned potential OrbMol-v2. The lowest few of each spin were then relaxed in PBE0-D3(BJ), which also gave the harmonic vibrations. That used x2c-TZVPPall on C and H, and the energies' basis on other atoms.", "energies": "Single points on those structures, each with a search for lower electronic states, in x2c-TZVPPall (quadruple zeta from K on) with added diffuse functions, and with no counterpoise correction. Open shells are unrestricted, and so is a singlet where that lowers it. Each species has the spin that is lowest in ωB97M-V, which is the main method. ωB97M(2) is a double hybrid. Its second-order term can fail badly for a partly filled d shell, above all in the first row.", "CCSD(T)": "On restricted Hartree–Fock orbitals, in x2c-TZVPPall, plus MP2's change on going to x2c-QZVPPall with added diffuse functions. Hf to Hg instead have cc-pwCVTZ-PP and cc-pwCVQZ-PP, with core potentials. The valence is correlated, with any shells just under it, and the rest is frozen. It isn't extrapolated to a complete basis.", "thermal_terms": "An ideal gas at 1 bar, of rigid rotors with PBE0-D3(BJ)'s unscaled harmonic vibrations. The entropy of modes under about 100 cm⁻¹ is damped by Grimme's formula. Only one conformer counts, so entropies and free energies of floppy molecules are rough. All the methods share these terms, and the spin–orbit shift.", "charges_and_bond_orders": "Intrinsic charges and spin populations come from the DFT code's own form of intrinsic atomic orbitals, and bond orders are Wiberg–Mayer indices in similar orbitals.", "spin_orbit_coupling": "Its shift is that of self-consistent two-component PBE0, in a triple-zeta basis with spin–orbit core potentials on heavy atoms. A light degenerate radical has its first-order lowering instead, and a free F, Cl or Br atom has its hydride's shift plus that lowering (an atom's from the DFT code's built-in PBE atom)."}, "check_against_measurements": "On 30 measured transition metals' bond enthalpies (nearly all to F, Cl or methyl, and none of them to Zr or Hf), ωB97M-V is off by a mean of 18 kJ/mol (4.8%), and passes the marks that were set beforehand. Its changes between like molecules are 23% off, and 47 of the 49 clear ones have the right sign. The other methods' mean errors are PBE0-D3(BJ) 3.7%, r²SCAN-D4 6.2%, ωB97M(2) 5.3%, CCSD(T) 3.8% on 25. CCSD(T)'s leaves out 1 case with a free Cu atom or opposed spins, withheld by a rule made after this check showed that such values can be far off.", "check_of_the_search": "Of 139 random reactions that were searched again, with 2.5 times the effort and other random starts, 0 of 263 species and 2 of 32 saddles came out over 4 kJ/mol lower. The largest fall in a barrier was 41 kJ/mol (13%). The reaction enthalpies moved by a mean of 0.1 kJ/mol (0.04%). That leaves out 1 whose repeat hadn't ended.", "products_less_reactants": {"enthalpy_at_298_K_kJ_per_mol": {"ωB97M-V": 376.4, "PBE0-D3(BJ)": 366.5, "r²SCAN-D4": 368.3, "ωB97M(2)": 371.9, "CCSD(T)": 360.3}, "agreement": "The 5 values agree on its sign. They span 16 kJ/mol, or 4% of ωB97M-V's.", "its_parts_kJ_per_mol": {"ωB97M-V electronic energy": 379.2, "spin–orbit shift": -3.5, "PBE0-D3(BJ) zero-point energy": -2.2, "heating to 298 K": 2.9}, "PBE0-D3(BJ)_entropy_at_298_K_J_per_mol_K": 88, "ωB97M-V_Gibbs_energy_at_1_bar_kJ_per_mol": {"298 K": 350, "500 K": 332, "700 K": 313}, "D3(BJ)_dispersion's_part_of_PBE0's_value_kJ_per_mol": 3.9}, "the_broken_bond_in_PBE0-D3(BJ)": {"ligand": "Cl", "distances_Å": {"Mo–Cl": 2.288}, "bond_order": 0.92, "relaxed_force_constant_N_per_m": 212, "ligand's_intrinsic_charge_e": -0.47, "ligand's_Bader_charge_e": -0.62, "electronic_energy_to_part_the_unrelaxed_fragments_kJ_per_mol": 369, "their_relaxation_afterwards_kJ_per_mol": {"the rest": 0, "the ligand": 0}}, "ceilings_on_the_rate": {"method": "A rough ceiling, as no path was searched: the equilibrium constant, times the rate at which the two products would rejoin if every collision of hard spheres 5 Å across did so, and at most kT/h. A barrier to rejoining, a change of spin or the need to line up makes the real rate lower, perhaps by powers of ten. It's the forward rate alone, in the high-pressure limit, so a small molecule at a reactor's pressure can be far slower, and a surface far faster. The rates aren't checked against measurements, and an error of 10 kJ/mol changes one 8-fold at 300 °C. The methods share their entropies, whose error can be tenfold too, and isn't in the spread.", "200 °C": {"log10_of_the_rate_per_s": {"ωB97M-V": -27.0, "PBE0-D3(BJ)": -26.0, "r²SCAN-D4": -26.2, "ωB97M(2)": -26.6, "CCSD(T)": -25.3}, "spread_across_methods_in_powers_of_ten": 1.8, "in_ωB97M-V": {"set_by": "the products' parting", "ΔH_kJ_per_mol": 378, "log10_of_the_prefactor_of_exp(−ΔH/RT)_per_s": 14.6}}, "300 °C": {"log10_of_the_rate_per_s": {"ωB97M-V": -19.8, "PBE0-D3(BJ)": -18.9, "r²SCAN-D4": -19.1, "ωB97M(2)": -19.4, "CCSD(T)": -18.3}, "spread_across_methods_in_powers_of_ten": 1.5, "in_ωB97M-V": {"set_by": "the products' parting", "ΔH_kJ_per_mol": 378, "log10_of_the_prefactor_of_exp(−ΔH/RT)_per_s": 14.7}}, "400 °C": {"log10_of_the_rate_per_s": {"ωB97M-V": -14.7, "PBE0-D3(BJ)": -14.0, "r²SCAN-D4": -14.1, "ωB97M(2)": -14.4, "CCSD(T)": -13.5}, "spread_across_methods_in_powers_of_ten": 1.3, "in_ωB97M-V": {"set_by": "the products' parting", "ΔH_kJ_per_mol": 379, "log10_of_the_prefactor_of_exp(−ΔH/RT)_per_s": 14.7}}}, "species": [{"species": "MoCl", "name": "molybdenum monochloride", "formula": "ClMo", "spin": "sextet", "⟨S²⟩_in_ωB97M-V": 8.759, "spins_tried": ["doublet", "quartet", "sextet"], "starts_relaxed": {"by the learned potential": 30, "by DFT, until clearly higher": 3}, "in_PBE0-D3(BJ)": {"bonds_to_the_centre": [{"ligand": "Cl", "count": 1, "distances_Å": {"Mo–Cl": 2.288}, "bond_order": 0.92, "relaxed_force_constant_N_per_m": 212, "ligand's_intrinsic_charge_e": -0.47}], "centre's_charge_e": {"intrinsic": 0.47, "Bader": 0.62}, "centre's_intrinsic_spin_population": 4.96, "dipole_moment_D": 4.49, "highest_filled_level_eV": -6.09, "orbital_gap_eV": 3.47, "zero_point_energy_kJ_per_mol": 2.2, "entropy_at_298_K_J_per_mol_K": 259, "strongest_harmonic_infrared_bands_[cm⁻¹,km/mol]": [[373, 57]], "atoms_Å": "Mo 0.000 0.000 0.000; Cl -2.256 0.000 -0.381"}}, {"species": "Mo", "name": "molybdenum atom", "formula": "Mo", "spin": "septet", "⟨S²⟩_in_ωB97M-V": 12.002, "spins_tried": ["singlet", "triplet", "quintet", "septet"], "in_PBE0-D3(BJ)": {"centre's_intrinsic_spin_population": 6.0, "dipole_moment_D": 0.0, "highest_filled_level_eV": -5.14, "orbital_gap_eV": 4.19, "zero_point_energy_kJ_per_mol": 0.0, "entropy_at_298_K_J_per_mol_K": 182, "atoms_Å": "Mo 0.000 0.000 0.000"}}, {"species": "Cl", "name": "chlorine atom", "formula": "Cl", "smiles": "[Cl]", "spin": "doublet", "⟨S²⟩_in_ωB97M-V": 0.752}], "run_times": ["search over shapes, conformers and spins, with the learned potential OrbMol-v2 (2 atoms): 10 s on 4 vCPUs (Intel Xeon).", "PBE0-D3(BJ) relaxations and vibrations, in the DFT code, 3 runs (1 to 2 atoms): 5 to 98 s each on 4 vCPUs (AMD EPYC, Intel Xeon).", "single points in four functionals, with PBE0's charges and bond orders, in the DFT code, 3 runs (1 to 2 atoms): 7 to 31 s each on 4 vCPUs (AMD EPYC, Intel Xeon).", "PBE0 single points without and with spin–orbit coupling, in the DFT code, 3 runs (1 to 2 atoms): 3 to 11 s each on 4 vCPUs (AMD EPYC).", "CCSD(T) in a triple-zeta basis, and MP2 in a quadruple-zeta one, in the DFT code, 3 runs (1 to 2 atoms): 4 to 21 s each on 4 vCPUs (AMD EPYC).", "PBE0-D3(BJ) single points of the two unrelaxed fragments, in the DFT code (1 atoms): 6 s on 4 vCPUs (AMD EPYC)."]}